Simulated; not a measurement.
{"property": "how strain changes a point defect's energies", "host": "fcc Rh", "formula": "Rh", "defect": "P on a site of Rh", "symbol": "P_Rh", "method": "Plane-wave PAW DFT, in a supercell of 108 sites with 6×6×6 k-points, Methfessel–Paxton smearing of 0.2 eV and the defect's own symmetry, at 0 K and without vibrations, dispersion or spin–orbit coupling. It started on that site and was rattled and relaxed, and no other site was searched. PBEsol relaxed the atoms to 0.005 eV/Å without strain, and to 0.01 at each strain of the series. r²SCAN and RPBE each moved the atoms again, without strain. Each method has its own lattice and elastic constants, and its cutoff's middle is 390 eV in PBEsol, 450 eV in r²SCAN and 390 eV in RPBE. Each relaxed cell was searched for lower electronic states of that symmetry. A strained one starts from the unstrained structure and magnetic order, so another form may come lower under strain. Dipoles come from the stress less the perfect supercell's, averaged over the defect's own symmetry.", "known_error": "On about 4×4×4 k-points the main method (PBEsol, or RPBE in Fe, Co and Ni) missed 63 measured volumes of solutes and vacancies in elemental metals by just over 25% of their mean size on average, with every clear sign right, which narrowly fails a mark that was set beforehand. It was worst in iron and for both vacancies that were checked, whose contractions came out about twice the measured ones. No compound was checked. The series' departures from straight lines depend on the k-mesh, and are unsure.", "definitions": "Strain and stress are positive in tension. The conventional cell's a lies along x and its b in the plane of x and y, and tensors are listed as xx, yy, zz, yz, xz and xy. The elastic dipole is minus the formation energy's slope in the strain, with the atoms' chemical potentials fixed. The relaxation volume is that energy's slope in the pressure, where 1 Å³ is 6.24 meV/GPa. It's the crystal's change of volume at a fixed number of sites. An atom's listed neighbours are only its nearest, and may leave out bonds that are over about a tenth longer. Under biaxial strain the crystal is a film on the named plane with a free face, and under uniaxial stress a bar along the named direction with free sides, both by linear elasticity.", "notes": [], "host_crystal": {"space_group": "Fm-3m", "a_b_c_Å": {"PBEsol": [3.78, 3.78, 3.78], "r²SCAN": [3.8, 3.8, 3.8], "RPBE": [3.853, 3.853, 3.853]}, "volume_per_atom_Å3": {"PBEsol": 13.5, "r²SCAN": 13.72, "RPBE": 14.3}, "bulk_modulus_GPa": {"PBEsol": 296, "r²SCAN": 282, "RPBE": 239}, "elastic_constants_in_PBEsol_GPa": {"C11": 473, "C12": 208, "C44": 214}}, "structure_in_PBEsol": {"point_group_within_0.04_Å": "m-3m", "in_words": "One P has 12 Rh at 2.65 Å, and lies on a site of Rh, which in the perfect crystal has 12 neighbours at a mean 2.67 Å.", "nearest_atoms_Å": ["P 0.00 0.00 0.00", "Rh 1.87 1.87 0.00", "Rh 1.87 0.00 1.87", "Rh 1.87 0.00 -1.87", "Rh -1.87 1.87 0.00", "Rh -1.87 -1.87 0.00", "Rh 0.00 -1.87 -1.87", "Rh -1.87 0.00 1.87", "Rh 0.00 1.87 1.87", "Rh 0.00 -1.87 1.87", "Rh 1.87 -1.87 0.00", "Rh -1.87 0.00 -1.87", "Rh 0.00 1.87 -1.87"]}, "Bader_charges_and_volumes_in_PBEsol": "P +0.02 e and 12.6 Å³", "elastic_dipole_eV": {"PBEsol": [-3.2, -3.2, -3.2, 0.0, 0.0, 0.0], "r²SCAN": [-3.1, -3.1, -3.1, 0.0, 0.0, 0.0], "RPBE": [-2.9, -2.9, -2.9, 0.0, 0.0, 0.0]}, "relaxation_volume_Å3": {"PBEsol": -1.7, "r²SCAN": -1.7, "RPBE": -1.9}, "slopes_of_the_formation_energy": {"meV_per_%_of_biaxial_strain": {"(1 1 1)": {"PBEsol": 47, "r²SCAN": 45, "RPBE": 43}}, "meV_per_%_of_strain_under_uniaxial_stress": {"[1 0 0]": {"PBEsol": 12, "r²SCAN": 12, "RPBE": 12}}}, "agreement_of_the_methods": "Each of the defect's volumes and slopes has 3 methods. Of the 3 that aren't close to zero, they agree on every sign, and their range is a median 8% of the largest size.", "series_in_PBEsol": {"hydrostatic_pressure": {"volume_change_%": [-1.5, 0.0, 1.5], "pressure_GPa": [4.63, 0.0, -4.26], "defect": {"change_in_formation_energy_meV": [-51, 0, 45], "mean_distance_from_P_to_its_12_nearest_Rh_Å": [2.637, 2.65, 2.665]}}, "biaxial_strain_on_(1 1 1)": {"strain_%": [-2.0, -1.0, 0.0, 1.0, 2.0], "stress_GPa": [-14.8, -6.96, 0.0, 6.14, 11.53], "volume_change_per_unit_strain": 1.47, "defect": {"change_in_formation_energy_meV": [-146, -60, 0, 33, 37], "mean_distance_from_P_to_its_12_nearest_Rh_Å": [2.624, 2.636, 2.65, 2.665, 2.68]}}, "uniaxial_stress_along_[1 0 0]": {"strain_%": [-1.0, 0.0, 1.0], "stress_GPa": [-3.49, 0.0, 3.43], "volume_change_per_unit_strain": 0.39, "defect": {"change_in_formation_energy_meV": [-22, 0, 3], "mean_distance_from_P_to_its_12_nearest_Rh_Å": [2.646, 2.65, 2.654]}}}, "run_times": ["PBEsol relaxation, in the DFT code (108 atoms): 45 s on 32 vCPUs (Intel Xeon).", "PBEsol relaxation and search for lower states of the perfect supercell, in the DFT code (108 atoms): 90 s on 32 vCPUs (AMD EPYC).", "PBEsol relaxation and search for lower states, in the DFT code (108 atoms): 508 s on 32 vCPUs (AMD EPYC).", "PBEsol relaxations and searches for lower states under strain of the perfect supercell, in the DFT code, 3 runs (108 atoms): 235 to 547 s each on 32 vCPUs (AMD EPYC).", "PBEsol relaxations and searches for lower states under strain, in the DFT code, 3 runs (108 atoms): 539 to 1,407 s each on 32 vCPUs (AMD EPYC, Intel Xeon).", "r²SCAN relaxation and search for lower states of the perfect supercell, in the DFT code (108 atoms): 166 s on 32 vCPUs (AMD EPYC).", "r²SCAN relaxation and search for lower states, in the DFT code (108 atoms): 643 s on 32 vCPUs (Intel Xeon).", "RPBE relaxation and search for lower states of the perfect supercell, in the DFT code (108 atoms): 82 s on 32 vCPUs (AMD EPYC).", "RPBE relaxation and search for lower states, in the DFT code (108 atoms): 259 s on 32 vCPUs (Intel Xeon)."]}